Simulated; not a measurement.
{"formula": "KAg11V4O16", "space_group": "Pbca", "property": "relaxed structure and ground state", "method": {"name": "r²SCAN+D4", "program": "dft", "in_general": "The crystal is relaxed with density functional theory in a plane-wave PAW code, using r²SCAN+D4, with spin. That is r²SCAN, a meta-GGA functional, with the D4 correction for dispersion forces. DFT starts from a learned potential's guess (PET-MAD or PET-OMat) where that lies near the starting structure, and from the starting structure too where the guess goes far. A few collinear magnetic orders are tried wherever a moment survives, and the relaxation keeps the starting symmetry unless such an order lowers it. All this is at 0 K, for perfectly ordered crystals, without zero-point energy, spin–orbit coupling or a Hubbard U. D4 adds an attraction between pairs of atoms, whose strength goes by their elements, their numbers of neighbours and their estimated charges, and a term for triples. For many elements the pairs' strength can change abruptly with the number of neighbours, which put steps of up to 40 meV per atom in the energies of their measured crystals as we scaled the cells. Such steps turned up with Be, Na, Mg, K, Ca, Cr, Mn, Fe, Co, Ni, Rb, Sr, Tc, Ru, Pd, In, Sn, Cs, Ba, Eu, Re, Os, Tl and Pb, though seldom with some of them. Smaller ones, of up to about 7 meV per atom, also turned up with some of the other elements, most often Mo and W."}, "notes": ["The dispersion term of r²SCAN+D4 can change abruptly with an atom's number of neighbours. As we scaled measured crystals' cells, this put steps of up to 12 meV per atom in the energies of some with K. We didn't check this crystal or its elements' references for such a step. One could make its cell and energy wrong."], "structure": {"cell": {"a": 10.416, "b": 16.38, "c": 10.544}, "sites": [["K", "4a", 0, 0, 0], ["Ag", "4b", 0, 0, 0.5], ["Ag", "8c", 0.0254, 0.1369, 0.279], ["Ag", "8c", 0.0304, 0.6356, 0.7905], ["Ag", "8c", 0.2088, 0.6258, 0.9903], ["Ag", "8c", 0.2095, 0.124, 0.4763], ["Ag", "8c", 0.2462, 0.2456, 0.7663], ["V", "8c", -0.0004, 0.2287, 0.9876], ["V", "8c", 0.2394, 0.0025, 0.7363], ["O", "8c", 0.0857, 0.6653, 0.4184], ["O", "8c", 0.0797, 0.0004, 0.6871], ["O", "8c", 0.0914, 0.2097, 0.5875], ["O", "8c", 0.1015, 0.1742, 0.8922], ["O", "8c", 0.1046, 0.7155, 0.1121], ["O", "8c", 0.1828, 0.0817, 0.1776], ["O", "8c", 0.1875, 0.5879, 0.6768], ["O", "8c", 0.2437, 0.0028, 0.8993]], "relaxed_in": "r²SCAN+D4", "starting_structure": "a measured one from the Crystallography Open Database", "before_relaxation": {"space_group": "Pbca", "cell": {"a": 10.545, "b": 16.533, "c": 10.629}, "sites": [["K", "4a", 0, 0, 0], ["Ag", "4b", 0, 0, 0.5], ["Ag", "8c", 0.0185, 0.133, 0.2771], ["Ag", "8c", 0.0263, 0.632, 0.7862], ["Ag", "8c", 0.2149, 0.6259, 0.9903], ["Ag", "8c", 0.2156, 0.1233, 0.4781], ["Ag", "8c", 0.2449, 0.2462, 0.7547], ["V", "8c", 0.0012, 0.2316, 0.9866], ["V", "8c", 0.2405, 0.001, 0.7363], ["O", "8c", 0.0813, 0.6674, 0.421], ["O", "8c", 0.0836, 0.0002, 0.6836], ["O", "8c", 0.0892, 0.2055, 0.5844], ["O", "8c", 0.104, 0.1804, 0.8909], ["O", "8c", 0.104, 0.7136, 0.1089], ["O", "8c", 0.185, 0.0844, 0.1836], ["O", "8c", 0.1846, 0.5846, 0.6779], ["O", "8c", 0.2436, 0.0029, 0.8977]]}}, "values": {"volume_Å3_per_atom": 14.06, "density_g_per_cm3": 6.22, "formation_energy_eV_per_atom": -1.382, "band_gap_eV": 1.12, "least_direct_gap_eV": 1.12, "magnetic_order": "none"}, "measured": ["The calculation began from the structure of COD 1509622 (Jansen and Kovalevskiy, Zeitschrift fuer Anorganische und Allgemeine Chemie, 2006, doi:10.1002/zaac.200500411)."], "notes_on_the_results": {"notes": ["Relaxed KAg₁₁V₄O₁₆: space group Pbca, 128 atoms in the primitive cell, 14.06 Å³ per atom, 6.22 g/cm³", "Neighbours: K has 12 O at 2.75 to 3.40 Å [distorted KO₁₂ icosahedron]. Ag1 has 4 O (2 at 2.14 and 2 at 2.87 Å, the nearest two 180° apart) and 6 Ag (2 at 2.99, 2 at 3.00 and 2 at 3.15 Å). Ag2 has 4 O at 2.16 to 2.53 Å and 2 Ag at 2.84 and 3.00 Å [AgO₄, with angles of 91 to 167°]. Ag3 has 4 O (2 at 2.17 to 2.18 and 2 at 2.45 to 2.51 Å, the nearest two 165° apart) and 3 Ag (1 at 2.81, 1 at 2.95 and 1 at 3.15 Å) [AgO₄, with angles of 90 to 165°]. Ag4 and Ag5 have 4 O at 2.20 to 2.44 Å and 3 Ag at 2.81 to 3.11 Å [AgO₄, with angles of 84 to 158°]. Ag6 has 6 O at 2.32 to 3.05 Å and 4 Ag at 2.95 to 3.11 Å. V1 and V2 have 4 O at 1.69 to 1.77 Å [VO₄ tetrahedron, angles 107 to 113°]. O1 and O8 have 1 V at 1.69 to 1.72 Å, 3 Ag (2 at 2.28 to 2.43 and 1 at 2.79 to 2.87 Å) and 1 K at 2.75 to 2.98 Å. O2 has 1 V at 1.74 Å, 3 Ag (1 at 2.14, 1 at 2.51 and 1 at 2.53 Å) and 1 K at 3.40 Å. O3 has 1 V at 1.74 Å and 3 Ag (1 at 2.18, 1 at 2.20 and 1 at 2.55 Å). O4 has 1 V at 1.71 Å, 3 Ag (1 at 2.32, 1 at 2.37 and 1 at 2.45 Å) and 1 K at 3.25 Å. O5 has 1 V at 1.77 Å and 3 Ag (1 at 2.19, 1 at 2.23 and 1 at 2.34 Å). O6 has 1 V at 1.71 Å, 2 Ag at 2.16 and 2.39 Å and 1 K at 2.99 Å. O7 has 1 V at 1.71 Å, 3 Ag (1 at 2.17, 1 at 2.44 and 1 at 2.84 Å) and 1 K at 3.06 Å. The shortest Ag–V distance is 3.12 Å, K–Ag 3.65 Å and K–V 3.68 Å.", "DFT ends in this structure both from the starting structure and from a learned potential's guess.", "Formation energy: −1.382 eV per atom, from bcc K (space group Im-3m), fcc Ag (space group Fm-3m), bcc V (space group Im-3m) and O₂ molecules.", "Magnetism: no moments. No lower state came from starting with parallel or opposed spins.", "Band gap (r²SCAN+D4): 1.12 eV, direct, at Γ. The valence bands are as high at a point near k = (0.33, 0, 0), to within 0.01 eV. Here k is in the reciprocal axes of the conventional cell."]}, "run_times": {"this_calculation": ["The learned potential PET-OMat, first guess at the structure, which DFT may not use (128 atoms): 26 s on 4 vCPUs (AMD EPYC).", "r²SCAN+D4 single point, 5 runs (128 atoms): from 32 s (4 k-points, light settings) to 5.1 min (24 k-points) on 16 vCPUs, summing to 12 min.", "r²SCAN+D4 relaxation, 2 runs (128 atoms): 2.2 min (4 k-points, 5 steps) and 4.3 min (8 k-points, 8 steps) on 16 vCPUs (Intel Xeon).", "r²SCAN+D4 single point with band energies, 2 runs (128 atoms, 8 k-points): 95 s (bands at 11 k-points) and 3.5 min (bands at 34 k-points) on 16 vCPUs (Intel Xeon).", "Together these used 6.2 vCPU-hours."]}}